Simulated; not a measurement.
{"film": "amorphous In–Ga oxide (In:Ga = 1:5)", "defect": "two H in an oxygen vacancy", "method": "Plane-wave PAW DFT in VASP 6.6.1, with the potentials In_d, Ga_d_GW, Zn, O and H, at 450 eV, in a periodic amorphous cell of about 72 metal atoms, made self-consistent at the one k-point (¼, ¼, ¼). Each run begins with a rough one in PBEsol, which in a charged cell gives a BRMIX warning, as it starts from neutral atoms. Every run is a single point at a structure that r²SCAN relaxed in our DFT code, in a cell that a learned potential had quenched. A defect's structure is a minimum from a search about one site. It needn't be the lowest there, nor its charge the stable one. The cell has one defect for about 100 O, and a uniform background cancels any charge. Its O are matched to the perfect film's by the least movement, which also names any vacant site, and a distance from the defect is from the nearest of that site and its H. r²SCAN and LAK are meta-GGAs, and HSE06 is a screened hybrid. A shift is a core electron's binding energy, as XPS sees it, less its element's mean in the perfect cell. An initial-state shift has no hole, and is that of the depth of r²SCAN's 1s level, for the metals too. A shift with the hole comes from the cost in total energy of taking an electron from one atom's O 1s, In 3d, Ga 2p or Zn 2p shell and out of the cell, while the valence electrons relax, without spin, and the atoms and the other core electrons are held. That cost less the 1s level's depth is set against its mean over eight O, or two atoms of that metal, drawn at random from the perfect cell, and the difference is added to the initial-state shift. A defect's cell is aligned with the perfect one on the levels of the half of the atoms that lie furthest from the defect. The atoms described are any hydroxyl's O, the nearest metal to any H on metal and, where electrons are trapped, the nearby metal or pair of metals whose spheres gain most s electrons in r²SCAN. Beside an H, those must also match the metals that hold the electrons in our DFT code. If that leaves no O or no metal, the most changed one is added, which is that within 4 Å whose 1s level the defect moves most, up or down. In, Ga and Zn count as bonded to O within 2.65, 2.35 and 2.5 Å, and to H within 2.45, 2.2 and 2.25, and H to O within 1.3. Sites with no such form, which can be most of them, give no value. Two sites that lead to one form count once, and a quantity is over those that have it in all its methods.", "film's_making": "The film is modelled by 8 cubic, periodic and stoichiometric cells of 180 atoms, with no surface and no hydrogen of their own. A learned potential cooled each from a melt, at 10 K/ps from 1,900 to 700 K, at no pressure. r²SCAN relaxed the cells to zero pressure, though a cube keeps a shear stress of about 1 GPa, and aged them: it put a vacancy (neutral, and +2) or a proton at each O, or a hydride beside each metal atom, relaxed, undid that and relaxed again, and kept any form that was over 0.04 eV lower with no O–O or metal–metal bond. A wider search can still find lower ones. A sputtered or ALD film isn't made so, and its structure may differ.", "known_errors": "An initial-state shift can have the wrong sign beside a defect: in our first 450 or so defects, r²SCAN's hole added 0.4 to 1.0 eV at a hydroxyl, and took 0.3 to 1.0 eV from a metal with trapped electrons, 0.2 ± 0.1 from a hydride's metal and 0.1 ± 0.2 from an O beside a vacancy. Beside a charged defect that was alone, with no free carriers, the shifts would be roughly 0.2 eV higher for each positive charge and lower for each negative one, which can be 100% of them, and that isn't added. The few drawn atoms leave the zero of the shifts with a hole unsure by about 0.04 eV, or 8% of a shift of 0.5 eV. In five defects' cells, a cutoff of 600 eV or four k-points moved r²SCAN's shifts by at most 0.01 eV, or 2% of their mean size. Between gases, such shifts were within about 5% of those of PySCF with all electrons, though each metal had only two or three gases. No larger cell was tried, and no second code has repeated a film.", "lab_check": "Against hydroxyls' measured O 1s shifts in eight crystalline hydroxides and oxyhydroxides, r²SCAN's were 14% (0.16 eV) off on average, mostly too small, which passes our bar of 25%. LAK's and HSE06's were 12% off. In amorphous InGaZnO₄, ZnGa₂O₄ and ZnAl₂O₄, seven separations of O 1s from a metal's line, less the same in that metal's own oxide, were 92% (0.23 eV) off in r²SCAN, which misses that bar, though the sources themselves scatter by 0.1 to 0.3 eV. The shifts of metal–metal bonds in GaSe and InSe had the right sign and were 33% too small, but are too few for a test. No shift at a vacancy or a hydride was checked.", "summary_of": "XPS shifts", "density_g/cm³": 5.5, "cells": 8, "the Ga 2p shift of the nearest metal to an H on metal at charge +2, with the hole, in eV": {"values": 9, "how_many_of_those_are_of_a_form_that": {"leaves a lasting rearrangement of the film": 1, "lies over another that a wider search found at its site": 1}, "mean": {"r²SCAN": 0.23, "LAK": 0.24, "HSE06": 0.23}, "standard_deviation": {"r²SCAN": 0.23, "LAK": 0.24, "HSE06": 0.25}, "least": {"r²SCAN": -0.09, "LAK": -0.09, "HSE06": -0.12}, "most": {"r²SCAN": 0.56, "LAK": 0.59, "HSE06": 0.58}, "mean_by_the_atom's_neighbours,_or_for_a_hydroxyl's_H_by_its_O's": {"3 O and 1 H (4 values)": {"r²SCAN": 0.35, "LAK": 0.36, "HSE06": 0.37}, "4 O and 1 H (5 values)": {"r²SCAN": 0.13, "LAK": 0.14, "HSE06": 0.12}}}, "the Ga 2p shift of the nearest metal to an H on metal at charge 0, with the hole, in eV": {"values": 16, "how_many_of_those_are_of_a_form_that": {"leaves a lasting rearrangement of the film": 2}, "mean": {"r²SCAN": -0.27, "LAK": -0.28, "HSE06": -0.29}, "standard_deviation": {"r²SCAN": 0.34, "LAK": 0.34, "HSE06": 0.35}, "least": {"r²SCAN": -0.85, "LAK": -0.85, "HSE06": -0.9}, "most": {"r²SCAN": 0.27, "LAK": 0.28, "HSE06": 0.29}, "mean_by_the_atom's_neighbours,_or_for_a_hydroxyl's_H_by_its_O's": {"3 O and 1 H (5 values)": {"r²SCAN": -0.15, "LAK": -0.16, "HSE06": -0.17}, "4 O and 1 H (10 values)": {"r²SCAN": -0.32, "LAK": -0.32, "HSE06": -0.33}}}, "the O 1s shift of a hydroxyl's O at charge +2, with the hole, in eV": {"values": 9, "how_many_of_those_are_of_a_form_that": {"leaves a lasting rearrangement of the film": 1, "lies over another that a wider search found at its site": 1}, "mean": {"r²SCAN": 1.47, "LAK": 1.59, "HSE06": 1.49}, "standard_deviation": {"r²SCAN": 0.46, "LAK": 0.46, "HSE06": 0.46}, "least": {"r²SCAN": 0.77, "LAK": 0.91, "HSE06": 0.77}}, "the O 1s shift of the most changed O within 4 Å at charge 0, with the hole, in eV": {"values": 8, "how_many_of_those_are_of_a_form_that": {"leaves a lasting rearrangement of the film": 1}, "mean": {"r²SCAN": -0.23, "LAK": -0.25, "HSE06": -0.24}, "standard_deviation": {"r²SCAN": 0.44, "LAK": 0.45, "HSE06": 0.45}, "least": {"r²SCAN": -0.68, "LAK": -0.71, "HSE06": -0.71}, "most": {"r²SCAN": 0.56, "LAK": 0.58, "HSE06": 0.57}}, "the change from the perfect film in the mean initial-state shift of the O other than a hydroxyl's within 4 Å of the defect at charge +2, in eV": {"values": 9, "how_many_of_those_are_of_a_form_that": {"leaves a lasting rearrangement of the film": 1, "lies over another that a wider search found at its site": 1}, "mean": {"r²SCAN": 0.19}, "standard_deviation": {"r²SCAN": 0.08}, "least": {"r²SCAN": 0.06}, "most": {"r²SCAN": 0.3}}, "the change from the perfect film in the mean initial-state shift of the O within 4 Å of the defect at charge 0, in eV": {"values": 8, "how_many_of_those_are_of_a_form_that": {"leaves a lasting rearrangement of the film": 1}, "mean": {"r²SCAN": -0.04}, "standard_deviation": {"r²SCAN": 0.07}, "least": {"r²SCAN": -0.12}, "most": {"r²SCAN": 0.05}}, "the change from the perfect film in the number of the cell's O other than a hydroxyl's with an initial-state shift of over +0.8 eV at charge +2": {"values": 9, "how_many_of_those_are_of_a_form_that": {"leaves a lasting rearrangement of the film": 1, "lies over another that a wider search found at its site": 1}, "mean": {"r²SCAN": 1.67}, "standard_deviation": {"r²SCAN": 1.5}, "least": {"r²SCAN": 0.0}, "most": {"r²SCAN": 4.0}}, "the change from the perfect film in the number of the cell's O with an initial-state shift of over +0.8 eV at charge 0": {"values": 8, "how_many_of_those_are_of_a_form_that": {"leaves a lasting rearrangement of the film": 1}, "mean": {"r²SCAN": 0.12}, "standard_deviation": {"r²SCAN": 1.89}, "least": {"r²SCAN": -4.0}, "most": {"r²SCAN": 2.0}}}